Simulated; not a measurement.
{"formula": "SrCr2PaO8", "space_group": "I-4m2", "property": "electric field gradients and quadrupole couplings", "method": {"name": "r²SCAN+U (U = 1 eV on Cr)", "program": "dft", "known_error": "In our tests on 74 crystals, none a known magnet or with a U, 83 quadrupole couplings lay typically 10% from the measured ones, but small ones can be far off, and in four salts with nearly degenerate d orbitals Fe's Mössbauer splittings were mostly 1.6 to 3 times too large."}, "notes": ["The gradients are for atoms at rest. Vzz is the tensor's principal value of largest size. A coupling is the size of eQVzz/h, for the isotope's tabulated quadrupole moment Q (Stone, IAEA, INDC(NDS)-0833, 2021). A site's number counts its element's sites in the structure's order.", "Spin–orbit coupling is left out, which can move the gradients at and beside Pa. In our tests it moved some heavy elements' by next to nothing, and Bi's in Bi₂Se₃ by over half.", "The gradients are those of the magnetic state, whose order, uneven filling of the orbitals or slight distortion can give a site a gradient or an asymmetry that the structure's symmetry forbids. Where it makes a site's atoms differ, the largest is given. An NQR line leaves out the hyperfine field of that order, which would split it.", "The remaining notes are on the crystal's structure and ground state.", "Few compounds of Pa have been made, so a missing competing phase is likelier than usual.", "r²SCAN+U can choose the wrong magnetic order, or give one to a crystal that really has none."], "caution": "The crystal's structure or ground state is in some doubt; see the notes after the results.", "values": {"sites": {"Sr": {"Vzz_1e21_V_per_m2": 2.96, "asymmetry": 0.0, "isotope": "87Sr", "quadrupole_coupling_size_MHz": 21.8, "highest_NQR_line_MHz": 3.64}, "Cr1": {"Vzz_1e21_V_per_m2": -0.5, "asymmetry": 0.0, "isotope": "53Cr", "quadrupole_coupling_size_MHz": 1.83, "highest_NQR_line_MHz": 0.913}, "Cr2": {"Vzz_1e21_V_per_m2": 2.21, "asymmetry": 0.0, "isotope": "53Cr", "quadrupole_coupling_size_MHz": 8.02, "highest_NQR_line_MHz": 4.01}, "Pa": {"Vzz_1e21_V_per_m2": null}, "O1": {"Vzz_1e21_V_per_m2": 5.39, "asymmetry": 0.02, "Vzz_axis": "towards a neighbouring Cr", "isotope": "17O", "quadrupole_coupling_size_MHz": 3.34, "highest_NQR_line_MHz": 1.0}, "O2": {"Vzz_1e21_V_per_m2": -5.43, "asymmetry": 0.56, "Vzz_axis": "at right angles to c", "isotope": "17O", "quadrupole_coupling_size_MHz": 3.36, "highest_NQR_line_MHz": 0.957}}}, "structure": {"cell": {"a": 7.209, "c": 6.405}, "sites": [["Sr", "2a", 0, 0, 0], ["Cr", "2b", 0, 0, 0.5], ["Cr", "2c", 0, 0.5, 0.25], ["Pa", "2d", 0, 0.5, 0.75], ["O", "8i", 0.1982, 0, 0.3354], ["O", "8i", 0.3289, 0, 0.93]], "relaxed_in": "r²SCAN+U (U = 1 eV on Cr)", "starting_structure": "a calculated one from the Alexandria database"}, "ground_state": {"method": "r²SCAN+U", "program": "dft", "energy_above_hull_meV_per_atom": 154, "magnetic_order": "ferrimagnetic", "kind_of_order_is_decided_in_this_method": false}, "notes_on_the_results": {"notes": ["In 10²¹ V/m², Vzz comes out as +22.7 (asymmetry 0.00) at Pa. That isn't given as a value, since the f shell may be partly filled, and this calculation can't be relied on for which of its orbitals are filled.", "By Löwdin's projections, O1's p orbital along the axis of Vzz holds 1.50 electrons, and the two across it 1.67 each on average; O2's p orbital along the axis of Vzz holds 1.70 electrons, and the two across it 1.53 each on average. These counts move charge from anions to cations, so they compare only between sites with like neighbours, and to about 0.03 electron. In our tests an imbalance of under 0.2 electron followed the gradient poorly.", "The remaining notes are on the crystal's structure and ground state.", "The magnetic order is undecided, since the lowest states are too close to rank with confidence.", "The gap depends on the order: in r²SCAN+U and on the same k-points, another state, with opposed spins and no net moment, has a gap that is 0.30 eV wider.", "The electrons with a U may settle in several states, and this is the lowest that a search found in this cell.", "In our tests on oxides of tetravalent or pentavalent Cr, so narrow a gap in r²SCAN with a U was typically a quarter of HSE06's. So it may be several times too narrow, though the only one that we could set against measurement was too wide."]}, "run_times": {"this_property": ["r²SCAN+U single point with electric field gradients (12 atoms, 6×6×6 k-mesh, spin-polarised): 73 s on 4 vCPUs (Intel Xeon).", "r²SCAN+U single point (12 atoms, 6×6×6 k-mesh, spin-polarised): 67 s on 4 vCPUs (Intel Xeon).", "Together these used 9.3 vCPU-minutes."]}}